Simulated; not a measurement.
{"material": "amorphous Ge₄₇Te₅₃", "family": "selector and phase-change alloys", "design": {"base": "Ge", "second": "Te", "second_percent": 53, "third": null, "third_percent": 0, "fourth": null, "fourth_percent": 0}, "nominal_atomic_percent": {"Ge": 47.0, "Te": 53.0}, "method": "One cell of this glass, which learned potentials quenched from the melt and DFT then relaxed. One cell's values scatter about the glass's. The melts were cooled under a load, which was chosen to bring six trial glasses near their measured densities. So fast a quench leaves more disorder than a real glass has, and the composition may really crystallise or unmix. VASP then calculated the cells in r²SCAN+rVV10 at one k-point, without spin. A cell counts as relaxed if no force is over 0.15 eV/Å. A learned potential proposes how the ions follow a strain or a field, and directions in which it slides are pinned. That can leave one cell's modulus a fifth too high. The moduli are Voigt's averages, an upper bound. Neighbours are counted within 0.4 Å of the sum of their covalent radii but not across four-membered rings, and their means are over the atoms. The mean bond length averages each kind of bond's median. The formation energy is from the elements' crystals and molecules, whose runs had their own cutoff and k-meshes, with no correction. The electrons' responses are plain r²SCAN's. The spectrum is of independent electrons on a finer mesh, with the empty bands raised by HSE06's shift. Tauc's line is fitted where α is 100,000 to 400,000 per cm. The index is at 1550 nm, from that spectrum alone. The index leaves out the defects' absorption, below the Tauc gap or under 0.25 eV in r²SCAN. A nearly gapless cell's index can be a fifth from the others'.", "check_against_measurements": {"summary": "Against measurements on chalcogenide films and glasses, this method's mean error, and its root-mean-square error in a change, were: density 3% low and 4% (32 cases, and 1 with no value); Young's modulus 14% low and 20% (32 cases); index 7% high and 11% (18 cases); dielectric constant κ 4% high and 24% (8 cases, and 2 with no value); Tauc gap 22% low and 29% (27 cases). Over amorphous materials of all sorts, they were 1% high and 2% for 50 bond lengths, and 1% high and 13% for 53 coordination numbers. Between like materials the Tauc gap did no better than predicting no change. There were too few cases to judge dielectric constant κ. No formation energy or thermal conductivity was compared.", "properties": {"density": {"bar": "met", "least_change_taken_as_resolved": "10%"}, "Young's modulus": {"bar": "missed, with an error in a change of 20%, against a bar of 13% and 44% for predicting no change", "least_change_taken_as_resolved": "22%"}, "refractive index": {"bar": "missed, with an error in a change of 11%, against a bar of 3.5% and 22% for predicting no change", "least_change_taken_as_resolved": "13%"}, "mean bond length": {"bar": "missed, with an error in a change of 2.7% among films, against a bar of 2% and 22% for predicting no change", "least_change_taken_as_resolved": "4%"}, "mean coordination number": {"bar": "missed, with an error in a change of 13% (15% among films), against a bar of 10% and 69% for predicting no change", "least_change_taken_as_resolved": "17%"}}, "failed": {"Tauc gap, between like materials": "an error in a change of 29%, against a bar of 9% and 24% for predicting no change"}}, "atoms_in_the_cell": {"Ge": 47, "Te": 53}, "density_g_per_cm3": 5.594, "youngs_modulus_gpa": 25.958, "mean_coordination": 3.02, "mean_bond_length_angstrom": 2.737, "formation_energy_ev_per_atom": 0.062, "refractive_index": 4.819, "bulk_modulus_gpa": 20.825, "shear_modulus_gpa": 10.043, "hse06_gap_between_levels_at_gamma_ev": 0.309, "failures": ["It gave no response to a field. Its gap in r²SCAN is under 0.25 eV, which is too narrow for a finite field."], "structure_from_the_learned_potential": {"cubic_cell_side_angstrom": 14.38, "positions_angstrom": {"Ge": [[4.845, 11.991, 3.9], [3.198, 11.748, 0.69], [0.017, 10.513, 1.883], [6.42, 2.015, 11.32], [9.221, 9.816, 9.637], [12.215, 7.332, 12.117], [5.736, 11.263, 14.294], [0.838, 9.849, 12.673], [13.035, 11.834, 3.646], [12.688, 3.39, 4.677], [11.578, 2.036, 8.274], [6.006, 8.944, 10.459], [0.542, 11.641, 5.439], [7.307, 1.132, 13.846], [4.706, 6.532, 7.314], [0.406, 4.447, 3.852], [7.1, 5.982, 8.524], [3.358, 10.036, 7.81], [2.921, 4.737, 0.914], [7.541, 12.754, 10.982], [5.326, 14.191, 7.854], [11.438, 12.252, 7.513], [13.565, 0.232, 10.778], [3.592, 11.801, 11.224], [8.82, 9.266, 5.955], [1.409, 13.469, 11.479], [11.43, 7.224, 4.046], [4.706, 5.675, 12.117], [9.727, 6.507, 0.35], [10.036, 5.775, 6.027], [2.061, 7.887, 5.008], [2.62, 4.051, 4.938], [10.446, 1.981, 12.263], [1.263, 4.151, 12.074], [3.889, 1.882, 10.961], [13.031, 0.887, 5.205], [12.423, 8.207, 7.688], [2.47, 0.437, 4.362], [12.979, 8.694, 0.778], [11.418, 2.497, 1.44], [6.062, 4.901, 5.201], [8.824, 11.895, 1.523], [6.13, 8.511, 2.578], [13.185, 4.105, 11.405], [4.899, 1.386, 4.869], [10.296, 0.473, 2.545], [6.333, 5.298, 1.667]], "Te": [[0.686, 9.343, 6.861], [7.693, 6.657, 3.873], [7.845, 10.538, 3.538], [12.855, 6.121, 14.361], [10.423, 0.062, 5.117], [7.001, 7.486, 0.163], [7.714, 14.253, 2.039], [8.022, 4.028, 6.925], [7.507, 0.583, 9.323], [14.072, 2.46, 9.378], [9.63, 7.309, 8.36], [3.981, 6.228, 2.747], [1.056, 3.093, 1.672], [2.061, 5.822, 6.848], [9.388, 3.349, 14.236], [5.521, 13.508, 12.758], [14.14, 7.008, 3.415], [6.47, 2.886, 3.393], [1.261, 2.065, 6.203], [2.751, 0.13, 9.383], [9.321, 14.051, 12.768], [0.585, 12.163, 14.197], [3.15, 4.309, 10.206], [10.588, 4.232, 3.323], [3.691, 7.855, 9.52], [10.339, 3.499, 10.163], [11.185, 13.916, 9.723], [11.968, 10.292, 9.364], [4.901, 8.807, 5.885], [4.452, 9.559, 12.641], [11.32, 12.647, 1.414], [2.478, 9.875, 2.481], [10.602, 8.749, 1.856], [6.535, 13.721, 5.355], [8.484, 11.4, 7.568], [13.774, 6.641, 10.205], [9.675, 7.107, 12.075], [12.471, 9.882, 12.798], [7.023, 4.611, 10.901], [12.898, 1.437, 13.056], [5.026, 3.713, 14.055], [2.999, 12.617, 5.901], [3.941, 13.903, 2.051], [14.209, 14.246, 3.015], [8.417, 10.77, 13.629], [12.386, 4.714, 6.912], [13.991, 13.344, 7.228], [1.087, 10.992, 10.231], [5.429, 11.39, 9.28], [2.009, 6.3, 13.458], [2.196, 1.744, 12.995], [11.48, 9.636, 5.449], [4.823, 2.474, 7.24]]}}, "structure_relaxed_by_dft": {"cubic_cell_side_angstrom": 14.456, "positions_angstrom": {"Ge": [[4.928, 12.125, 3.939], [3.284, 11.815, 0.684], [0.157, 10.454, 1.959], [6.425, 2.086, 11.444], [9.214, 9.813, 9.604], [12.203, 7.358, 12.197], [5.888, 11.302, 14.357], [0.915, 9.811, 12.76], [13.169, 11.866, 3.613], [12.683, 3.355, 4.702], [11.824, 2.11, 8.207], [6.076, 9.089, 10.441], [0.488, 11.618, 5.521], [7.425, 1.101, 13.967], [4.789, 6.605, 7.298], [0.302, 4.483, 3.815], [7.169, 5.931, 8.561], [3.284, 10.061, 7.924], [2.885, 4.8, 0.926], [7.507, 12.898, 10.992], [5.19, 14.278, 7.879], [11.435, 12.364, 7.57], [13.534, 0.201, 10.847], [3.652, 11.899, 11.351], [8.762, 9.4, 5.84], [1.354, 13.47, 11.553], [11.398, 7.296, 4.041], [4.71, 5.742, 12.278], [9.778, 6.532, 0.404], [10.004, 5.736, 6.053], [2.115, 7.959, 5.002], [2.601, 3.993, 4.799], [10.415, 2.045, 12.202], [1.183, 4.174, 12.295], [3.869, 1.915, 11.122], [13.333, 0.879, 5.389], [12.382, 8.333, 7.64], [2.538, 0.405, 4.412], [13.157, 8.638, 0.802], [11.542, 2.654, 1.308], [6.149, 4.912, 5.255], [9.035, 11.943, 1.394], [6.143, 8.587, 2.664], [13.136, 4.195, 11.548], [4.913, 1.504, 4.891], [10.592, 0.478, 2.441], [6.438, 5.289, 1.699]], "Te": [[0.651, 9.313, 6.91], [7.729, 6.734, 3.983], [7.845, 10.69, 3.477], [12.873, 6.073, 14.388], [10.769, 14.393, 5.026], [7.008, 7.575, 0.247], [7.979, 14.317, 2.022], [8.014, 3.92, 7.006], [7.392, 0.671, 9.358], [14.172, 2.538, 9.58], [9.71, 7.248, 8.461], [4.027, 6.126, 2.855], [0.887, 3.201, 1.583], [2.216, 5.793, 6.754], [9.393, 3.377, 14.276], [5.585, 13.598, 12.897], [14.122, 7.059, 3.525], [6.588, 2.891, 3.415], [1.369, 1.982, 6.39], [2.684, 0.156, 9.517], [9.35, 14.13, 12.693], [0.646, 12.128, 14.331], [3.102, 4.372, 10.408], [10.618, 4.258, 3.294], [3.754, 7.86, 9.548], [10.372, 3.512, 10.015], [11.162, 14.094, 9.704], [11.979, 10.365, 9.369], [4.843, 8.878, 5.896], [4.58, 9.62, 12.685], [11.528, 12.697, 1.186], [2.686, 9.855, 2.422], [10.721, 8.819, 1.82], [6.546, 13.894, 5.417], [8.41, 11.407, 7.59], [13.786, 6.625, 10.28], [9.637, 7.173, 12.22], [12.623, 9.891, 12.9], [7.05, 4.675, 10.991], [12.818, 1.423, 13.123], [5.005, 3.728, 14.168], [2.972, 12.663, 5.927], [3.94, 14.01, 2.074], [0.024, 14.297, 3.179], [8.486, 10.774, 13.561], [12.464, 4.766, 6.926], [14.026, 13.283, 7.402], [1.152, 10.996, 10.311], [5.363, 11.501, 9.265], [1.997, 6.441, 13.601], [2.201, 1.77, 13.171], [11.485, 9.783, 5.445], [4.544, 2.523, 7.308]]}}, "run_times": ["melt and quench on a learned NEP in LAMMPS, and an anneal on PET-MAD-S 1.6, 6 runs (100 atoms): 1,084 to 1,390 s each on 4 vCPUs (AMD EPYC, Intel Xeon).", "r²SCAN+rVV10 relaxation in VASP, 6 runs (100 atoms): 621 to 881 s each on 16 vCPUs (AMD EPYC, Intel Xeon).", "r²SCAN response to a field in VASP, with no result, 3 runs: 65 to 154 s each on 16 vCPUs (AMD EPYC, Intel Xeon).", "r²SCAN+rVV10 elastic constants in VASP, 5 runs (100 atoms): 670 to 1,339 s each on 16 vCPUs (AMD EPYC, Intel Xeon).", "HSE06 levels in VASP, 4 runs (100 atoms): 157 to 227 s each on 16 vCPUs (AMD EPYC, Intel Xeon).", "r²SCAN optical spectrum in VASP, 4 runs (100 atoms): 340 to 856 s each on 16 vCPUs (AMD EPYC, Intel Xeon).", "r²SCAN response to a field in VASP (100 atoms): 3,559 s on 16 vCPUs (AMD EPYC).", "r²SCAN+rVV10 force constants in VASP (100 atoms): 841 s on 16 vCPUs (AMD EPYC).", "r²SCAN+rVV10 elastic constants in VASP, with no result: 247 s on 16 vCPUs (Intel Xeon)."]}